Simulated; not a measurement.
{"formula": "Ba8PdAu2In", "space_group": "P2/m", "property": "plasma frequency and Fermi velocity", "method": {"name": "r²SCAN", "program": "The DFT code and BoltzTraP2 26.3.1", "known_error": "In our tests on 28 metals, its plasma frequencies missed the measured ones by 13% in the median and were mostly too high, most of all in the magnets Fe and FeSn, at 1.7 and 2.6 times the measured."}, "notes": ["BoltzTraP2 interpolated the bands from 730 irreducible k-points. The sums over the Fermi surface are at 300 K, without spin–orbit coupling. The plasma frequency is Drude's, unscreened. All electrons are taken to have one mean free path λ, which isn't calculated. Correlations that make electrons heavier are left out."], "values": {"plasma_frequency_eV": 1.78, "rms_fermi_velocity_1e5_m_per_s": 2.51, "resistivity_times_mean_free_path_1e-16_ohm_m2": 41.8, "lowest_plasma_frequency_eV": 1.72, "highest_plasma_frequency_eV": 1.88, "resistivity_times_mean_free_path_along_best_axis_1e-16_ohm_m2": 38.0, "resistivity_times_mean_free_path_along_worst_axis_1e-16_ohm_m2": 46.0}, "structure": {"cell": {"a": 7.728, "b": 9.943, "c": 7.894, "beta": 91.19}, "sites": [["Ba", "2m", 0.2741, 0, 0.6865], ["Ba", "2n", 0.2842, 0.5, 0.6675], ["Ba", "4o", 0.219, 0.2275, 0.1807], ["Pd", "1a", 0, 0, 0], ["Au", "2l", 0.5, 0.2453, 0.5], ["In", "1b", 0, 0.5, 0]], "relaxed_in": "r²SCAN", "starting_structure": "a calculated one from the Alexandria database"}, "ground_state": {"method": "r²SCAN", "program": "dft", "energy_above_hull_meV_per_atom": 65, "magnetic_order": "none"}, "notes_on_the_results": {"notes": ["The plasma frequency is 1.88 eV at 22° from [10−1], 1.73 at 21° from [101] and 1.72 along b, with a root mean square of 1.78. On their own k-mesh, these sums have 0.97 states per eV and atom at the Fermi level.", "The resistivity times λ is 38.0 × 10⁻¹⁶ Ω m² at 22° from [10−1], 42.1 at 20° from [101] and 46.0 along b, with a harmonic mean of 41.8."]}, "run_times": {"this_property": ["r²SCAN single point with band energies, 7 runs (12 atoms, 72 k-points): from 9 s (bands at 40 k-points) to 94 s (bands at 320 k-points) on 16 vCPUs, summing to 5.0 min.", "BoltzTraP2, band interpolation and Boltzmann transport, 4 runs (12 atoms, 7 bands): from 3 s (40 irreducible k-points) to 5 s (730 irreducible k-points) on 4 vCPUs (AMD EPYC), summing to 14 s.", "Together these used 81 vCPU-minutes."]}}